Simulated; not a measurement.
{"formula": "Bi2O2Se", "space_group": "C2/c", "property": "point defect", "of": {"defect": "F on Se's site"}, "method": {"name": "DD-RSH-CAM supercell at one k-point, with the atoms held where r²SCAN+rVV10 left them after a search in PBEsol, and corrected for its size", "program": "VASP 6.6.1, with our DFT code for the band gap and the permittivities, and pydefect 0.10.1 for the correction", "known_error": "Seventeen donors' levels were 0.19 eV from measured ones on average, but the six deeper than 0.1 eV were 0.4 off and the worst 1.7."}, "notes": ["Charges from +1 to −1 were calculated, in a supercell of 50 atoms whose images lie 9.7 Å apart. There, at one mean-value k-point, away from Γ, VASP relaxed ten defect structures with PBEsol, and then, with r²SCAN+rVV10, the best at each charge that the defect held. A relaxation stops, often at its first step in the second functional, once it is predicted to gain under 4 meV more in the first or 8 meV in the second, and that gain is counted. One that runs out of steps may have up to 50 meV left. The size correction (after Kumagai and Oba) uses a static permittivity of 26 to 99 by axis.", "Only the nearest neighbours are listed, so longer bonds may be left out.", "The remaining notes are on the crystal's structure and ground state.", "Without spin–orbit coupling, the gap in r²SCAN+rVV10 of a compound of Pb, Bi or Po can be far wider than the real one, as it is in PbTe and Bi₂Te₃.", "With spin–orbit coupling a gap in r²SCAN+rVV10 is usually too narrow, so it needn't be nearer the real one than the gap without."], "caution": "Some of these results are doubtful; see the notes after them.", "values": {"host_band_gap_eV": 1.65, "stable_charges": [1, 0], "transition_levels": [{"charges": "+1/0", "above_valence_band_eV": 1.65, "below_conduction_band_eV": 0.0, "kind": "shallow donor"}]}, "structure": {"cell": {"a": 9.985, "b": 6.789, "c": 6.963, "beta": 123.51}, "sites": [["Bi", "8f", 0.1355, 0.1845, 0.1679], ["O", "8f", 0.1146, 0.0965, 0.4808], ["Se", "4e", 0, 0.576, 0.25]], "relaxed_in": "r²SCAN+rVV10", "starting_structure": "a calculated one from the Alexandria database"}, "ground_state": {"method": "r²SCAN+rVV10", "program": "our DFT code", "energy_above_hull_meV_per_atom": 127, "magnetic_order": "none"}, "repeats": [{"of": "the study of a defect in DD-RSH-CAM", "report": ["Our DFT code repeated one DD-RSH-CAM run for each charge that counts, on the structure that was picked from VASP's runs, with its own PAW files. Counting from the valence-band top, it has (+1/0) shallow, under 0.01 eV from the conduction-band bottom by a hydrogen-like model (shallow, under 0.01 eV from the conduction-band bottom by a hydrogen-like model). VASP's values are in brackets. Any hydrogen-like estimate comes from our DFT code's own mass. The gap, the step from the supercell's k-point to the true valence-band top and the permittivity weren't repeated. Our DFT code's orbitals weren't examined, so VASP's runs decide which states count. A shallow level is a hydrogen-like estimate, and the search for a deeper state wasn't repeated.", "VASP finds no acceptor level, and the states that our DFT code repeated give none.", "The repeat doesn't remove any doubt that the notes give."], "run_times": {"this_calculation": ["Our DFT code, DD-RSH-CAM single point, 2 runs (50 atoms, 1 k-point): 4.0 min and 4.8 min (charged cell) on 16 vCPUs (Intel Xeon).", "pydefect, finite-size charge corrections: 2 s on 4 vCPUs (AMD EPYC).", "Our DFT code, r²SCAN+rVV10 single point with band energies (10 atoms, 100 k-points, bands at 26 k-points): 17 s on 4 vCPUs (Intel Xeon).", "Together these used 2.4 vCPU-hours."]}}], "notes_on_the_results": {"notes": ["VASP then ran DD-RSH-CAM on two of the defect's structures and on the perfect cell, with the atoms held. Those are the states that were stable in r²SCAN or might become so, and the hybrid hasn't tested any other charge. The valence-band top is the perfect cell's highest level, moved by r²SCAN's step from its k-point to the true top, and the gap of 1.6 eV is DD-RSH-CAM's by our DFT code. These values leave out spin–orbit coupling, which narrows the ground state's gap by 0.18 eV. DD-RSH-CAM's share of exact exchange falls from 100% at short range to 10% at long range, which is the inverse of the crystal's electronic permittivity, and is half way between at 0.4 Å.", "As the Fermi level rises through the gap, the defect's charge goes from +1 to 0. (+1/0) is shallow: no deeper state of its electron was found, and a hydrogen-like model with a calculated band mass of 0.31 free-electron masses binds it by under 0.01 eV. No negative state was found to be stable in the gap.", "Counting from the valence-band top, the study from r²SCAN+rVV10's energies, in HSE06's gap of 1.6 eV, has (+1/0) shallow, under 0.01 eV from the conduction-band bottom by a hydrogen-like model.", "At a charge of +1, it has 3 Bi at 2.33 to 2.91 Å and 3 O at 2.86 to 3.38 Å, where Se had 6 Bi at 2.93 to 3.44 Å and 6 O at 3.43 to 3.53 Å (of which 3 Bi are now 3.75 to 4.30 Å away and 3 O are now 3.98 to 4.42 Å away), and lies 0.9 Å off the site.", "In DD-RSH-CAM some of the charge is in a band at a charge of 0, so that state is left out.", "At a charge of −1 the extra electrons spread widely from each of the search's usual starting structures that settled in PBEsol, whose conduction band lies too low. So four distorted starting structures were relaxed again at a k-point where that band lies 0.50 eV higher. The lowest structure that kept those electrons localised gave no such state back at the usual k-point, with its atoms held. A DX centre isn't ruled out.", "These further numbers aren't settled. A state at a charge of 0 isn't counted, since some of the charge is in a band. If it is counted, then by DD-RSH-CAM's own states, at +1 and 0, (+1/0) lies 0.20 eV inside the conduction band. The energy of so spread an electron depends on the cell. At its one k-point, the perfect crystal's lowest empty level lies 0.31 eV above the conduction-band bottom, and the electron gains up to 0.18 eV by exchange with itself.", "A shallow level's depth isn't the hybrid's own, since the model takes its mass and permittivity from the study in r²SCAN. In our tests on nine oxides of Zn, Cd or main-group metals, DD-RSH-CAM's gap was always wider than the measured one, by 0.7 eV on average. So this gap may be too wide, and levels may lie nearer one edge or both than is given.", "The remaining notes are on the crystal's structure and ground state.", "The crystal lies 127 meV per atom above another structure of this formula, one from the Materials Project in space group I4/mmm."]}, "run_times": {"this_property": ["Our DFT code, r²SCAN DFPT permittivity and Born charges with their ground state (10 atoms, 80 k-points, further k-points of its own for the field's response): 47 s on 16 vCPUs (AMD EPYC).", "Our DFT code, RPA@r²SCAN dielectric matrix at one q-point with its ground state (10 atoms, 4 k-points, 821 empty bands, 150 eV screening cutoff): 12 s on 16 vCPUs (AMD EPYC).", "Our DFT code, DD-RSH-CAM single point (10 atoms, 80 k-points): 70 s on 16 vCPUs (AMD EPYC).", "Our DFT code, DD-RSH-CAM's screened stand-in single point with band energies (10 atoms, 80 k-points, bands at 8 k-points): 2.5 min on 16 vCPUs (AMD EPYC).", "Our DFT code, r²SCAN single point, 2 runs (10 atoms): 6 s (48 k-points) and 16 s (6×6×6 k-mesh) on 4 vCPUs (AMD EPYC).", "Our DFT code, r²SCAN single point with band energies, 3 runs (10 atoms, 48 k-points): from 7 s (bands at 48 k-points) to 12 s (bands at 98 k-points) on 4 vCPUs (AMD EPYC), summing to 26 s.", "Our DFT code, HSE06 single point with band energies (10 atoms, 80 k-points, bands at 8 k-points): 2.4 min on 16 vCPUs (AMD EPYC).", "Our DFT code, r²SCAN single point with band energies (10 atoms, 100 k-points, bands at 4 k-points): 19 s on 4 vCPUs (AMD EPYC).", "Our DFT code, r²SCAN DFPT Γ-point phonons, permittivity and Born charges with their ground state (10 atoms, 80 k-points, further k-points of its own for the field's response): 72 s on 16 vCPUs (AMD EPYC).", "pydefect, finite-size charge corrections, 11 runs: 2 to 3 s each on 4 vCPUs (AMD EPYC), summing to 23 s.", "Its runs, timed or not, include those on the perfect crystal, and the semilocal search for the defect's structures."]}}